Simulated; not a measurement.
{"reaction": "SnF2Cl2 → SnF2Cl + Cl", "what": "Loss of Cl from dichlorodifluorotin as a radical, in the gas", "about": "Each species is calculated as one uncharged molecule in vacuum, in its lowest form found, whatever its form in a real solid, liquid or vapour. Molecules are chosen to fill series, and some have never been made.", "series": ["Loss of Cl from MF2Cl2 as a radical, in the gas", "Loss of X from SnF2X2 as a radical, in the gas", "Loss of Cl from SnCl2Z2 as a radical, in the gas", "Loss of Cl from SnClₙF₄₋ₙ as a radical, in the gas"], "method": {"program": "Our DFT code, in Gaussian basis sets, with all electrons and scalar relativity (X2C).", "structures": "Shapes, conformers and spins were searched with the learned potential OrbMol-v2. The lowest few of each spin were then relaxed in PBE0-D3(BJ), which also gave the harmonic vibrations. That used x2c-TZVPPall on C and H, and the energies' basis on other atoms.", "energies": "Single points on those structures, each with a search for lower electronic states, in x2c-TZVPPall (quadruple zeta from K on) with added diffuse functions, and with no counterpoise correction. Open shells are unrestricted, and so is a singlet where that lowers it. Each species has the spin that is lowest in ωB97M-V, which is the main method. ωB97M(2) is a double hybrid.", "CCSD(T)": "On restricted Hartree–Fock orbitals, in x2c-TZVPPall, plus MP2's change on going to x2c-QZVPPall with added diffuse functions. Hf to Hg instead have cc-pwCVTZ-PP and cc-pwCVQZ-PP, with core potentials. The valence is correlated, with any shells just under it, and the rest is frozen. It isn't extrapolated to a complete basis.", "ωB97M-V in PySCF": "A repeat in a second code, PySCF, on the same structures, in def2-TZVPPD, which has core potentials beyond Kr and otherwise no relativity.", "thermal_terms": "An ideal gas at 1 bar, of rigid rotors with PBE0-D3(BJ)'s unscaled harmonic vibrations. The entropy of modes under about 100 cm⁻¹ is damped by Grimme's formula. Only one conformer counts, so entropies and free energies of floppy molecules are rough. All the methods share these terms, and the spin–orbit shift.", "charges_and_bond_orders": "Intrinsic charges and spin populations come from our DFT code's own form of intrinsic atomic orbitals, and bond orders are Wiberg–Mayer indices in similar orbitals.", "spin_orbit_coupling": "Its shift is that of self-consistent two-component PBE0, in a triple-zeta basis with spin–orbit core potentials on heavy atoms. A light degenerate radical has its first-order lowering instead, and a free F, Cl or Br atom has its hydride's shift plus that lowering (an atom's from our DFT code's built-in PBE atom)."}, "check_against_measurements": "On 36 measured main-group bond enthalpies (nearly all to H, halogens or alkyls, and none of them to Ga or In), ωB97M-V is off by a mean of 10 kJ/mol (3.1%), and passes the marks that were set beforehand. Its changes between like molecules are 18% off, and 40 of the 40 clear ones have the right sign. The other methods' mean errors are PBE0-D3(BJ) 4.7% on 39, r²SCAN-D4 5.4% on 39, ωB97M(2) 3.3%, CCSD(T) 3.3% on 38. Cases that the two ωB97M functionals were probably fitted to don't count for those.", "check_of_the_search": "Of 139 random reactions that were searched again, with 2.5 times the effort and other random starts, 0 of 263 species and 2 of 32 saddles came out over 4 kJ/mol lower. The largest fall in a barrier was 41 kJ/mol (13%). The reaction enthalpies moved by a mean of 0.1 kJ/mol (0.04%). That leaves out 1 whose repeat hadn't ended.", "products_less_reactants": {"enthalpy_at_298_K_kJ_per_mol": {"ωB97M-V": 350.0, "PBE0-D3(BJ)": 343.8, "r²SCAN-D4": 343.0, "ωB97M(2)": 352.2, "CCSD(T)": 349.6, "ωB97M-V in PySCF": 346.5}, "agreement": "The 6 values agree on its sign. They span 9 kJ/mol, or 3% of ωB97M-V's.", "its_parts_kJ_per_mol": {"ωB97M-V electronic energy": 356.4, "spin–orbit shift": -3.7, "PBE0-D3(BJ) zero-point energy": -4.9, "heating to 298 K": 2.2}, "PBE0-D3(BJ)_entropy_at_298_K_J_per_mol_K": 142, "ωB97M-V_Gibbs_energy_at_1_bar_kJ_per_mol": {"298 K": 308, "500 K": 278, "700 K": 249}, "D3(BJ)_dispersion's_part_of_PBE0's_value_kJ_per_mol": 5.1}, "the_broken_bond_in_PBE0-D3(BJ)": {"ligand": "Cl", "distances_Å": {"Sn–Cl": 2.273}, "bond_order": 0.9, "relaxed_force_constant_N_per_m": 268, "ligand's_intrinsic_charge_e": -0.31, "ligand's_Bader_charge_e": -0.5, "electronic_energy_to_part_the_unrelaxed_fragments_kJ_per_mol": 353, "their_relaxation_afterwards_kJ_per_mol": {"the rest": -4, "the ligand": 0}}, "ceilings_on_the_rate": {"method": "A rough ceiling, as no path was searched: the equilibrium constant, times the rate at which the two products would rejoin if every collision of hard spheres 5 Å across did so, and at most kT/h. A barrier to rejoining, a change of spin or the need to line up makes the real rate lower, perhaps by powers of ten. It's the forward rate alone, in the high-pressure limit, so a small molecule at a reactor's pressure can be far slower, and a surface far faster. The rates aren't checked against measurements, and an error of 10 kJ/mol changes one 8-fold at 300 °C. The methods share their entropies, whose error can be tenfold too, and isn't in the spread.", "200 °C": {"log10_of_the_rate_per_s": {"ωB97M-V": -21.3, "PBE0-D3(BJ)": -20.6, "r²SCAN-D4": -20.5, "ωB97M(2)": -21.6, "CCSD(T)": -21.3}, "spread_across_methods_in_powers_of_ten": 1.0, "in_ωB97M-V": {"set_by": "the products' parting", "ΔH_kJ_per_mol": 350, "log10_of_the_prefactor_of_exp(−ΔH/RT)_per_s": 17.3}}, "300 °C": {"log10_of_the_rate_per_s": {"ωB97M-V": -14.6, "PBE0-D3(BJ)": -14.0, "r²SCAN-D4": -14.0, "ωB97M(2)": -14.8, "CCSD(T)": -14.6}, "spread_across_methods_in_powers_of_ten": 0.8, "in_ωB97M-V": {"set_by": "the products' parting", "ΔH_kJ_per_mol": 350, "log10_of_the_prefactor_of_exp(−ΔH/RT)_per_s": 17.3}}, "400 °C": {"log10_of_the_rate_per_s": {"ωB97M-V": -9.9, "PBE0-D3(BJ)": -9.4, "r²SCAN-D4": -9.3, "ωB97M(2)": -10.0, "CCSD(T)": -9.8}, "spread_across_methods_in_powers_of_ten": 0.7, "in_ωB97M-V": {"set_by": "the products' parting", "ΔH_kJ_per_mol": 350, "log10_of_the_prefactor_of_exp(−ΔH/RT)_per_s": 17.3}}}, "species": [{"species": "SnF2Cl2", "name": "dichlorodifluorotin", "formula": "Cl2F2Sn", "spin": "singlet", "starts_relaxed": {"by the learned potential": 16, "by DFT, until clearly higher": 3}, "in_PBE0-D3(BJ)": {"bonds_to_the_centre": [{"ligand": "F", "count": 2, "distances_Å": {"Sn–F": 1.889}, "bond_order": 0.62, "relaxed_force_constant_N_per_m": 421, "ligand's_intrinsic_charge_e": -0.57}, {"ligand": "Cl", "count": 2, "distances_Å": {"Sn–Cl": 2.273}, "bond_order": 0.9, "relaxed_force_constant_N_per_m": 268, "ligand's_intrinsic_charge_e": -0.31}], "angles_degrees": {"Cl–Sn–Cl": [114], "Cl–Sn–F": [109], "F–Sn–F": [105]}, "centre's_charge_e": {"intrinsic": 1.77, "Bader": 2.39}, "dipole_moment_D": 1.52, "highest_filled_level_eV": -10.22, "orbital_gap_eV": 6.94, "zero_point_energy_kJ_per_mol": 16.9, "entropy_at_298_K_J_per_mol_K": 360, "strongest_harmonic_infrared_bands_[cm⁻¹,km/mol]": [[136, 13], [171, 62], [392, 16], [421, 76], [661, 154]], "atoms_Å": "Sn 0.000 0.000 0.000; F 1.415 -0.978 -0.779; F 0.632 1.775 0.127; Cl -0.405 -0.803 2.087; Cl -1.802 -0.058 -1.383"}}, {"species": "SnF2Cl", "name": "chlorodifluorotin", "formula": "ClF2Sn", "spin": "doublet", "⟨S²⟩_in_ωB97M-V": 0.755, "starts_relaxed": {"by the learned potential": 16, "by DFT, until clearly higher": 3}, "in_PBE0-D3(BJ)": {"bonds_to_the_centre": [{"ligand": "F", "count": 2, "distances_Å": {"Sn–F": 1.913}, "bond_order": 0.66, "relaxed_force_constant_N_per_m": 365, "ligand's_intrinsic_charge_e": -0.57}, {"ligand": "Cl", "count": 1, "distances_Å": {"Sn–Cl": 2.324}, "bond_order": 0.94, "relaxed_force_constant_N_per_m": 208, "ligand's_intrinsic_charge_e": -0.32}], "angles_degrees": {"Cl–Sn–F": [108], "F–Sn–F": [103]}, "centre's_charge_e": {"intrinsic": 1.46, "Bader": 1.9}, "centre's_intrinsic_spin_population": 0.65, "dipole_moment_D": 2.79, "highest_filled_level_eV": -8.33, "orbital_gap_eV": 2.99, "zero_point_energy_kJ_per_mol": 12.1, "entropy_at_298_K_J_per_mol_K": 336, "strongest_harmonic_infrared_bands_[cm⁻¹,km/mol]": [[115, 3], [143, 15], [169, 18], [362, 44], [617, 169]], "atoms_Å": "Sn 0.000 0.000 0.000; F 1.479 -0.945 -0.761; F 0.658 1.788 0.163; Cl -0.342 -0.825 2.145"}}, {"species": "Cl", "name": "chlorine atom", "formula": "Cl", "smiles": "[Cl]", "spin": "doublet", "⟨S²⟩_in_ωB97M-V": 0.752}], "run_times": ["search over shapes, conformers and spins, with the learned potential OrbMol-v2, 2 runs (4 to 5 atoms): 14 to 22 s each on 4 vCPUs (AMD EPYC).", "PBE0-D3(BJ) relaxations and vibrations, in our DFT code, 3 runs (1 to 5 atoms): 5 to 239 s each on 4 vCPUs (AMD EPYC, Intel Xeon).", "single points in four functionals, with PBE0's charges and bond orders, in our DFT code, 3 runs (1 to 5 atoms): 7 to 53 s each on 4 vCPUs (AMD EPYC, Intel Xeon).", "PBE0 single points without and with spin–orbit coupling, in our DFT code, 3 runs (2 to 5 atoms): 3 to 29 s each on 4 vCPUs (AMD EPYC).", "CCSD(T) in a triple-zeta basis, and MP2 in a quadruple-zeta one, in our DFT code, 2 runs (4 to 5 atoms): 38 to 41 s each on 8 vCPUs (AMD EPYC).", "CCSD(T) in a triple-zeta basis, and MP2 in a quadruple-zeta one, in our DFT code (1 atoms): 4 s on 4 vCPUs (AMD EPYC).", "PBE0-D3(BJ) single points of the two unrelaxed fragments, in our DFT code (4 atoms): 4 s on 4 vCPUs (AMD EPYC)."]}